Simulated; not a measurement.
{"material": "amorphous ZrO₂ on InP", "family": "amorphous insulators on silicon, germanium and other cubic channels", "design": {"channel": "InP", "host": "Zr", "guest": null, "share": 0.3, "nitrogen": 0}, "what": "one periodic stack of amorphous ZrO₂ and InP(001), with two interfaces", "formula": "In48Zr46O104P40", "method": "A stack is periodic, with two abrupt interfaces on InP(001), and has no native oxide, interlayer, hydrogen or fixed charge. Both of the channel's faces end in In. The insulator has just enough extra anions to take the electrons of the faces' cut bonds. The insulator was melted and quenched between the faces by the learned potential PET-MAD, with every mass set to 25 u, under restraints that keep the channel whole, its back bonds free of anions, the anions apart and the film unpolarised. Then r²SCAN relaxed it for up to about eight steps at one k-point, with the channel's inner planes held, and lined up the two sides by the potentials at their atoms. The insulator's edges are medians over 6 cells of the glass alone, which PET-MAD quenched and r²SCAN relaxed. They are from PBE0 with 1/ε∞ of exact exchange, in one snapshot of PET-MAD's zero-point and 300 K vibrations. The channel's edges are HSE06's at r²SCAN's lattice, with the valence edge raised as spin–orbit coupling raises r²SCAN's. The code is our DFT code, but for the channel's lattice and spin–orbit shift and the glass's ε∞, which are VASP's.", "check_against_measurements": {"summary": "This method failed its check, against internal photoemission from one group on 12 channels and photoemission from seven groups on silicon. Between channels, a change in the insulator's conduction edge over the channel's valence edge was 0.68 eV off (root mean square), where 0.5 was allowed and predicting no change gives 0.70. A change of insulator was 0.69 eV off for electrons, against 0.64, and 0.87 for holes, against 0.92. Without silica, both were about twice as far off as predicting no change. Against internal photoemission, the conduction edges of insulators other than silica lay 0.5 eV too low on silicon, on average, and 0.5 eV too high on germanium. Barriers for holes were 0.7 eV too high on average, and Al₂O₃'s and HfO₂'s on silicon 0.9 to 2.3 eV too high. Nine of the alloy channels weren't compared, SiGe among them. The channel's gap, which the barrier for electrons subtracts, is unchecked, as are the density, the permittivity and the bonds.", "properties": {}}, "caveats": ["The potential feels no long-range field, and it sets where the ions near the interface end up, and so the interface's dipole. Melting eight pairs again in r²SCAN moved their mean barriers by up to 0.7 eV, and the standard errors leave that out.", "A stack has a gap if r²SCAN gives it over 0.3 eV at its one k-point. The others are averaged in, and the mean is unsound if they are the majority.", "By our own rule, a cell is partly crystallised if its cations' strongest Bragg peak is over half a perfect crystal's. Glassy ones have 0.15 to 0.4 of it, and some lie between.", "The hybrid's gaps of these glasses can miss those of real films by about 2 eV either way. Silica's is 9.9 eV against a measured 8.9 (Afanas'ev and Stesmans, 2000)."], "this_stack": {"electron_barrier_ev": 2.217, "hole_barrier_ev": 1.902, "r2scan_gap_at_one_k_point_ev": 1.783}, "mean_of_all_stacks": {"electron_barrier_ev": 2.071, "hole_barrier_ev": 2.048, "percent_with_a_gap": 100.0}, "partly_crystallised": false, "strongest_bragg_peak_of_the_cations": 0.241, "mean_atom_of_the_channel_faces": {"bonds_to_insulator_anions": 2.25, "bonds_to_insulator_cations": 0.25, "bonds_along_the_face": 0.0, "share_with_under_four_bonds": 0.0}, "largest_force_left_ev_angstrom": 0.055, "quench_ps": 13.8, "structure_from_learned_potential": {"lattice_angstrom": [[11.81, 0.0, 0.0], [0.0, 11.81, 0.0], [0.0, 0.0, 31.847]], "sites_fractional": [["In", 0.0437, 0.048, 0.4615], ["In", 0.2796, 0.2671, 0.4652], ["In", 0.0356, 0.4883, 0.4774], ["In", 0.2277, 0.7403, 0.4724], ["In", 0.5456, 0.0035, 0.4664], ["In", 0.7378, 0.2463, 0.4586], ["In", 0.4776, 0.4914, 0.4537], ["In", 0.7274, 0.6985, 0.4658], ["P", 0.1371, 0.3778, 0.4188], ["P", 0.391, 0.1184, 0.4228], ["P", 0.1314, 0.8816, 0.421], ["P", 0.3557, 0.6345, 0.4159], ["P", 0.6242, 0.3781, 0.413], ["P", 0.8818, 0.1288, 0.4154], ["P", 0.6446, 0.8638, 0.4177], ["P", 0.8887, 0.6067, 0.4264], ["In", 0.0057, 0.2563, 0.3711], ["In", 0.2571, 0.0024, 0.3725], ["In", 0.9996, 0.7515, 0.3749], ["In", 0.2476, 0.5024, 0.3693], ["In", 0.4983, 0.2461, 0.3704], ["In", 0.7559, 0.9996, 0.3708], ["In", 0.5001, 0.7518, 0.373], ["In", 0.7578, 0.5046, 0.3712], ["P", 0.125, 0.125, 0.3245], ["P", 0.375, 0.375, 0.3245], ["P", 0.125, 0.625, 0.3245], ["P", 0.375, 0.875, 0.3245], ["P", 0.625, 0.125, 0.3245], ["P", 0.875, 0.375, 0.3245], ["P", 0.625, 0.625, 0.3245], ["P", 0.875, 0.875, 0.3245], ["In", 0.0, 0.0, 0.2781], ["In", 0.25, 0.25, 0.2781], ["In", 0.0, 0.5, 0.2781], ["In", 0.25, 0.75, 0.2781], ["In", 0.5, 0.0, 0.2781], ["In", 0.75, 0.25, 0.2781], ["In", 0.5, 0.5, 0.2781], ["In", 0.75, 0.75, 0.2781], ["P", 0.125, 0.375, 0.2318], ["P", 0.375, 0.125, 0.2318], ["P", 0.125, 0.875, 0.2318], ["P", 0.375, 0.625, 0.2318], ["P", 0.625, 0.375, 0.2318], ["P", 0.875, 0.125, 0.2318], ["P", 0.625, 0.875, 0.2318], ["P", 0.875, 0.625, 0.2318], ["In", 0.0, 0.25, 0.1854], ["In", 0.25, 0.0, 0.1854], ["In", 0.0, 0.75, 0.1854], ["In", 0.25, 0.5, 0.1854], ["In", 0.5, 0.25, 0.1854], ["In", 0.75, 0.0, 0.1854], ["In", 0.5, 0.75, 0.1854], ["In", 0.75, 0.5, 0.1854], ["P", 0.125, 0.125, 0.1391], ["P", 0.375, 0.375, 0.1391], ["P", 0.125, 0.625, 0.1391], ["P", 0.375, 0.875, 0.1391], ["P", 0.625, 0.125, 0.1391], ["P", 0.875, 0.375, 0.1391], ["P", 0.625, 0.625, 0.1391], ["P", 0.875, 0.875, 0.1391], ["In", 0.9999, 0.0022, 0.0935], ["In", 0.259, 0.2442, 0.0898], ["In", 0.0031, 0.4988, 0.0928], ["In", 0.2497, 0.7517, 0.0911], ["In", 0.499, 0.0006, 0.0904], ["In", 0.7517, 0.2499, 0.0941], ["In", 0.5006, 0.5011, 0.091], ["In", 0.7468, 0.7535, 0.0932], ["P", 0.1241, 0.3675, 0.0463], ["P", 0.3882, 0.1263, 0.0389], ["P", 0.133, 0.8917, 0.0474], ["P", 0.3789, 0.6272, 0.0429], ["P", 0.6367, 0.3779, 0.0458], ["P", 0.8747, 0.1272, 0.0475], ["P", 0.6274, 0.8739, 0.0427], ["P", 0.8773, 0.6337, 0.0486], ["In", 0.0023, 0.2389, 0.998], ["In", 0.2586, 0.9984, 0.991], ["In", 0.0027, 0.7652, 0.0065], ["In", 0.2244, 0.5139, 0.0043], ["In", 0.5317, 0.2474, 0.9948], ["In", 0.7348, 0.0217, 0.0014], ["In", 0.4969, 0.7592, 0.9944], ["In", 0.7855, 0.4838, 0.0046], ["O", 0.1597, 0.5773, 0.8314], ["O", 0.233, 0.8082, 0.6042], ["Zr", 0.6811, 0.6291, 0.8988], ["Zr", 0.6991, 0.3633, 0.6614], ["O", 0.5393, 0.7178, 0.5904], ["O", 0.2437, 0.7002, 0.7543], ["O", 0.9278, 0.4097, 0.7654], ["O", 0.1388, 0.6091, 0.5031], ["Zr", 0.3326, 0.8953, 0.6416], ["O", 0.6574, 0.3339, 0.5191], ["O", 0.4526, 0.3751, 0.9621], ["O", 0.2384, 0.034, 0.6102], ["O", 0.0994, 0.1411, 0.6808], ["Zr", 0.7289, 0.6346, 0.5869], ["O", 0.134, 0.132, 0.978], ["O", 0.0338, 0.8635, 0.7208], ["O", 0.3095, 0.7265, 0.8905], ["O", 0.8232, 0.9737, 0.7493], ["O", 0.8693, 0.0541, 0.6634], ["O", 0.6617, 0.1857, 0.6693], ["O", 0.2821, 0.9661, 0.6983], ["Zr", 0.9693, 0.1917, 0.6436], ["Zr", 0.1582, 0.706, 0.9287], ["Zr", 0.3487, 0.8975, 0.9082], ["O", 0.7853, 0.2362, 0.7972], ["O", 0.5638, 0.4866, 0.8864], ["O", 0.3627, 0.5517, 0.6883], ["O", 0.5418, 0.6449, 0.9453], ["O", 0.0215, 0.429, 0.6481], ["Zr", 0.9266, 0.4548, 0.7025], ["Zr", 0.9824, 0.6428, 0.8478], ["Zr", 0.2682, 0.2101, 0.621], ["O", 0.4307, 0.4787, 0.7586], ["O", 0.1278, 0.3165, 0.9064], ["Zr", 0.9492, 0.4522, 0.5868], ["O", 0.1036, 0.5009, 0.7226], ["O", 0.6132, 0.6465, 0.8384], ["O", 0.9505, 0.1892, 0.9338], ["Zr", 0.0857, 0.4697, 0.7856], ["Zr", 0.8224, 0.3897, 0.8198], ["Zr", 0.9069, 0.4418, 0.9133], ["O", 0.4725, 0.951, 0.6125], ["O", 0.3489, 0.6763, 0.5244], ["Zr", 0.1853, 0.4514, 0.8794], ["O", 0.6709, 0.1628, 0.9635], ["O", 0.9908, 0.8545, 0.5989], ["O", 0.8222, 0.9928, 0.9464], ["Zr", 0.0194, 0.2024, 0.5431], ["O", 0.6519, 0.4151, 0.8078], ["O", 0.0418, 0.0267, 0.5249], ["Zr", 0.7194, 0.0201, 0.7005], ["Zr", 0.5985, 0.8303, 0.6401], ["O", 0.643, 0.6435, 0.6522], ["Zr", 0.4033, 0.3782, 0.7055], ["O", 0.3948, 0.6395, 0.8092], ["O", 0.9577, 0.0058, 0.8054], ["Zr", 0.1861, 0.5133, 0.6475], ["O", 0.5625, 0.6313, 0.4763], ["O", 0.915, 0.3881, 0.9744], ["O", 0.7749, 0.4603, 0.6172], ["O", 0.3159, 0.5787, 0.6064], ["Zr", 0.5117, 0.3497, 0.5514], ["O", 0.6364, 0.094, 0.7546], ["O", 0.6954, 0.7078, 0.5301], ["Zr", 0.2924, 0.2208, 0.8006], ["O", 0.1982, 0.3635, 0.8118], ["O", 0.6216, 0.127, 0.8356], ["O", 0.2082, 0.1443, 0.8507], ["O", 0.319, 0.2454, 0.7374], ["O", 0.1134, 0.2534, 0.5974], ["O", 0.7592, 0.7917, 0.6088], ["O", 0.2801, 0.0514, 0.9248], ["O", 0.1733, 0.0864, 0.7731], ["O", 0.4901, 0.8463, 0.7847], ["Zr", 0.4594, 0.1158, 0.7246], ["O", 0.8211, 0.0459, 0.8688], ["Zr", 0.1155, 0.936, 0.5741], ["O", 0.8837, 0.2688, 0.5876], ["O", 0.1569, 0.6697, 0.6687], ["O", 0.9007, 0.7971, 0.8411], ["O", 0.1111, 0.8454, 0.796], ["O", 0.0495, 0.0035, 0.8872], ["Zr", 0.7989, 0.1541, 0.915], ["O", 0.4222, 0.0977, 0.788], ["O", 0.874, 0.2138, 0.5064], ["O", 0.0096, 0.3897, 0.5311], ["Zr", 0.5111, 0.732, 0.5271], ["O", 0.273, 0.3605, 0.6585], ["O", 0.6081, 0.2299, 0.5889], ["O", 0.1163, 0.6421, 0.9878], ["O", 0.6508, 0.1216, 0.4937], ["O", 0.9916, 0.0749, 0.5964], ["O", 0.4075, 0.3708, 0.4966], ["O", 0.1015, 0.7527, 0.8701], ["O", 0.2779, 0.9085, 0.8438], ["Zr", 0.7413, 0.6659, 0.7072], ["O", 0.9144, 0.6311, 0.6992], ["O", 0.2099, 0.8494, 0.9513], ["O", 0.8257, 0.5555, 0.8646], ["Zr", 0.4067, 0.6444, 0.7432], ["Zr", 0.5208, 0.983, 0.823], ["Zr", 0.1342, 0.0138, 0.7192], ["Zr", 0.126, 0.9957, 0.8294], ["O", 0.7043, 0.837, 0.6927], ["O", 0.8621, 0.301, 0.679], ["Zr", 0.4371, 0.5069, 0.9277], ["O", 0.8776, 0.589, 0.5642], ["O", 0.0436, 0.5547, 0.9054], ["O", 0.4929, 0.8845, 0.5086], ["O", 0.0027, 0.6428, 0.7829], ["O", 0.4458, 0.313, 0.8172], ["Zr", 0.852, 0.9517, 0.6083], ["O", 0.4403, 0.7624, 0.6634], ["Zr", 0.5497, 0.1074, 0.6296], ["O", 0.7494, 0.4809, 0.7054], ["O", 0.8158, 0.3188, 0.881], ["O", 0.752, 0.778, 0.9062], ["O", 0.3557, 0.4665, 0.8703], ["O", 0.1662, 0.8211, 0.529], ["Zr", 0.0891, 0.6942, 0.7222], ["Zr", 0.8857, 0.8844, 0.902], ["O", 0.1055, 0.5494, 0.5907], ["O", 0.4939, 0.9343, 0.8795], ["O", 0.5308, 0.4225, 0.6622], ["O", 0.684, 0.9151, 0.816], ["O", 0.1361, 0.1956, 0.4922], ["O", 0.4123, 0.1703, 0.6629], ["Zr", 0.7804, 0.0604, 0.8053], ["Zr", 0.7449, 0.1916, 0.5482], ["O", 0.3803, 0.2518, 0.5788], ["O", 0.7745, 0.5302, 0.9413], ["Zr", 0.2445, 0.7425, 0.8265], ["O", 0.7901, 0.7406, 0.7641], ["Zr", 0.4856, 0.4928, 0.8268], ["O", 0.5846, 0.6618, 0.7415], ["Zr", 0.932, 0.85, 0.779], ["Zr", 0.2091, 0.6694, 0.5628], ["Zr", 0.6344, 0.7586, 0.7934], ["O", 0.5386, 0.4965, 0.5797], ["Zr", 0.4723, 0.5837, 0.6335], ["O", 0.5377, 0.9974, 0.6899], ["Zr", 0.1309, 0.14, 0.9135], ["O", 0.7819, 0.0343, 0.5618], ["O", 0.9803, 0.7901, 0.9415], ["O", 0.5331, 0.2743, 0.7318], ["Zr", 0.5957, 0.2522, 0.7926], ["O", 0.9886, 0.4402, 0.8411], ["O", 0.4214, 0.8955, 0.9674], ["O", 0.2578, 0.5328, 0.9373], ["O", 0.6812, 0.9862, 0.6332]]}, "structure_after_r2scan": {"lattice_angstrom": [[11.81, 0.0, 0.0], [0.0, 11.81, 0.0], [0.0, 0.0, 31.847]], "sites_fractional": [["In", 0.0436, 0.0446, 0.4615], ["In", 0.2684, 0.2682, 0.4661], ["In", 0.0209, 0.4877, 0.477], ["In", 0.2184, 0.7372, 0.4731], ["In", 0.534, 0.0048, 0.4662], ["In", 0.7381, 0.2313, 0.4549], ["In", 0.4703, 0.4857, 0.456], ["In", 0.7148, 0.6992, 0.4676], ["P", 0.1296, 0.3786, 0.419], ["P", 0.3834, 0.1214, 0.4231], ["P", 0.1304, 0.8798, 0.4208], ["P", 0.3513, 0.6301, 0.4167], ["P", 0.622, 0.3756, 0.4156], ["P", 0.8833, 0.1199, 0.4137], ["P", 0.6369, 0.8638, 0.4186], ["P", 0.8791, 0.6088, 0.4273], ["In", 0.004, 0.2545, 0.3709], ["In", 0.2558, 0.0019, 0.3723], ["In", 0.9968, 0.7495, 0.3752], ["In", 0.2452, 0.4997, 0.3694], ["In", 0.497, 0.246, 0.371], ["In", 0.7507, 0.994, 0.3706], ["In", 0.4958, 0.7479, 0.3736], ["In", 0.7537, 0.5019, 0.3719], ["P", 0.125, 0.125, 0.3245], ["P", 0.375, 0.375, 0.3245], ["P", 0.125, 0.625, 0.3245], ["P", 0.375, 0.875, 0.3245], ["P", 0.625, 0.125, 0.3245], ["P", 0.875, 0.375, 0.3245], ["P", 0.625, 0.625, 0.3245], ["P", 0.875, 0.875, 0.3245], ["In", 0.0, 0.0, 0.2781], ["In", 0.25, 0.25, 0.2781], ["In", 0.0, 0.5, 0.2781], ["In", 0.25, 0.75, 0.2781], ["In", 0.5, 0.0, 0.2781], ["In", 0.75, 0.25, 0.2781], ["In", 0.5, 0.5, 0.2781], ["In", 0.75, 0.75, 0.2781], ["P", 0.125, 0.375, 0.2318], ["P", 0.375, 0.125, 0.2318], ["P", 0.125, 0.875, 0.2318], ["P", 0.375, 0.625, 0.2318], ["P", 0.625, 0.375, 0.2318], ["P", 0.875, 0.125, 0.2318], ["P", 0.625, 0.875, 0.2318], ["P", 0.875, 0.625, 0.2318], ["In", 0.0, 0.25, 0.1854], ["In", 0.25, 0.0, 0.1854], ["In", 0.0, 0.75, 0.1854], ["In", 0.25, 0.5, 0.1854], ["In", 0.5, 0.25, 0.1854], ["In", 0.75, 0.0, 0.1854], ["In", 0.5, 0.75, 0.1854], ["In", 0.75, 0.5, 0.1854], ["P", 0.125, 0.125, 0.1391], ["P", 0.375, 0.375, 0.1391], ["P", 0.125, 0.625, 0.1391], ["P", 0.375, 0.875, 0.1391], ["P", 0.625, 0.125, 0.1391], ["P", 0.875, 0.375, 0.1391], ["P", 0.625, 0.625, 0.1391], ["P", 0.875, 0.875, 0.1391], ["In", 0.9981, 0.0027, 0.0939], ["In", 0.2577, 0.2449, 0.0902], ["In", 0.9997, 0.5007, 0.0923], ["In", 0.2482, 0.7516, 0.091], ["In", 0.4956, 0.0014, 0.09], ["In", 0.7465, 0.2547, 0.0936], ["In", 0.4986, 0.5022, 0.0903], ["In", 0.7433, 0.7551, 0.0929], ["P", 0.1188, 0.364, 0.0474], ["P", 0.3783, 0.1223, 0.0386], ["P", 0.1267, 0.889, 0.0472], ["P", 0.3694, 0.6232, 0.0421], ["P", 0.6329, 0.3805, 0.0437], ["P", 0.8637, 0.1215, 0.0488], ["P", 0.6163, 0.8686, 0.0417], ["P", 0.8689, 0.6315, 0.0478], ["In", 0.9909, 0.2341, 0.0014], ["In", 0.2434, 0.9943, 0.9898], ["In", 0.9932, 0.7649, 0.0062], ["In", 0.2119, 0.5109, 0.0033], ["In", 0.5186, 0.2477, 0.9963], ["In", 0.7226, 0.0197, 0.0021], ["In", 0.4842, 0.7536, 0.9921], ["In", 0.7808, 0.487, 0.9996], ["O", 0.1353, 0.5687, 0.8306], ["O", 0.2074, 0.8052, 0.6047], ["Zr", 0.6675, 0.6056, 0.8966], ["Zr", 0.6722, 0.3548, 0.6575], ["O", 0.5162, 0.7207, 0.5901], ["O", 0.2159, 0.6965, 0.7546], ["O", 0.9005, 0.4032, 0.7638], ["O", 0.1276, 0.6047, 0.5029], ["Zr", 0.3079, 0.8934, 0.6419], ["O", 0.6335, 0.3358, 0.5225], ["O", 0.431, 0.3701, 0.9637], ["O", 0.2133, 0.0302, 0.6111], ["O", 0.0731, 0.1361, 0.6807], ["Zr", 0.7051, 0.6335, 0.5874], ["O", 0.1147, 0.1279, 0.9768], ["O", 0.0064, 0.8563, 0.7212], ["O", 0.2834, 0.7201, 0.8892], ["O", 0.7965, 0.9695, 0.7497], ["O", 0.844, 0.051, 0.6629], ["O", 0.6295, 0.1783, 0.6723], ["O", 0.2526, 0.9603, 0.6983], ["Zr", 0.9451, 0.1873, 0.6431], ["Zr", 0.1347, 0.6989, 0.9273], ["Zr", 0.3226, 0.8898, 0.9071], ["O", 0.7565, 0.228, 0.7965], ["O", 0.5441, 0.473, 0.8862], ["O", 0.3375, 0.5475, 0.6886], ["O", 0.5268, 0.6319, 0.945], ["O", 0.9974, 0.4234, 0.6474], ["Zr", 0.8971, 0.4484, 0.7009], ["Zr", 0.9544, 0.6285, 0.8476], ["Zr", 0.2493, 0.2036, 0.6213], ["O", 0.4058, 0.4733, 0.7586], ["O", 0.0897, 0.3185, 0.9058], ["Zr", 0.9272, 0.4534, 0.5858], ["O", 0.0773, 0.4942, 0.7214], ["O", 0.5833, 0.6382, 0.8387], ["O", 0.9225, 0.2022, 0.9336], ["Zr", 0.0589, 0.4617, 0.7842], ["Zr", 0.7968, 0.3853, 0.8197], ["Zr", 0.9167, 0.3933, 0.9147], ["O", 0.4464, 0.9514, 0.6124], ["O", 0.3321, 0.6793, 0.5248], ["Zr", 0.1665, 0.4476, 0.8765], ["O", 0.653, 0.158, 0.9637], ["O", 0.963, 0.8542, 0.597], ["O", 0.8064, 0.9894, 0.9465], ["Zr", 0.0038, 0.202, 0.5425], ["O", 0.6247, 0.4072, 0.8071], ["O", 0.0252, 0.027, 0.5245], ["Zr", 0.6922, 0.0139, 0.7007], ["Zr", 0.5727, 0.8305, 0.6403], ["O", 0.6182, 0.6421, 0.6518], ["Zr", 0.3796, 0.3738, 0.7054], ["O", 0.3661, 0.6312, 0.8091], ["O", 0.9301, 0.0001, 0.8064], ["Zr", 0.1615, 0.5083, 0.648], ["O", 0.5506, 0.6291, 0.4776], ["O", 0.9184, 0.3874, 0.9781], ["O", 0.7551, 0.4595, 0.6168], ["O", 0.2931, 0.5732, 0.6063], ["Zr", 0.4946, 0.352, 0.5549], ["O", 0.6055, 0.0849, 0.7543], ["O", 0.6775, 0.713, 0.5312], ["Zr", 0.2682, 0.2159, 0.7996], ["O", 0.1745, 0.3588, 0.8122], ["O", 0.5923, 0.1176, 0.8348], ["O", 0.1811, 0.1423, 0.8507], ["O", 0.2929, 0.2419, 0.7373], ["O", 0.0989, 0.2486, 0.5956], ["O", 0.7348, 0.7919, 0.6098], ["O", 0.2589, 0.0473, 0.9241], ["O", 0.1457, 0.0807, 0.7731], ["O", 0.4621, 0.8342, 0.7845], ["Zr", 0.4362, 0.1088, 0.7242], ["O", 0.7914, 0.0336, 0.8691], ["Zr", 0.0919, 0.9315, 0.5737], ["O", 0.8676, 0.2707, 0.5867], ["O", 0.1321, 0.6645, 0.669], ["O", 0.8754, 0.7877, 0.841], ["O", 0.0829, 0.8419, 0.796], ["O", 0.0256, 0.0044, 0.8877], ["Zr", 0.7725, 0.146, 0.9142], ["O", 0.3918, 0.0872, 0.7868], ["O", 0.8569, 0.215, 0.5063], ["O", 0.9916, 0.3891, 0.5303], ["Zr", 0.4944, 0.7342, 0.5268], ["O", 0.2505, 0.3552, 0.6576], ["O", 0.6028, 0.2447, 0.5958], ["O", 0.1014, 0.6376, 0.9873], ["O", 0.6386, 0.1254, 0.4926], ["O", 0.9658, 0.0741, 0.5952], ["O", 0.3921, 0.3705, 0.4996], ["O", 0.0743, 0.7432, 0.869], ["O", 0.2496, 0.9034, 0.8435], ["Zr", 0.7144, 0.6595, 0.707], ["O", 0.8884, 0.625, 0.699], ["O", 0.1848, 0.8439, 0.9496], ["O", 0.7943, 0.5487, 0.8538], ["Zr", 0.3801, 0.6401, 0.7444], ["Zr", 0.4911, 0.9733, 0.8218], ["Zr", 0.1054, 0.0079, 0.7194], ["Zr", 0.0985, 0.9921, 0.829], ["O", 0.6779, 0.833, 0.6931], ["O", 0.8335, 0.2943, 0.677], ["Zr", 0.4188, 0.4992, 0.9277], ["O", 0.8538, 0.5889, 0.5634], ["O", 0.0225, 0.5419, 0.9036], ["O", 0.4755, 0.8864, 0.5074], ["O", 0.9799, 0.6333, 0.7829], ["O", 0.4194, 0.3043, 0.817], ["Zr", 0.8245, 0.9517, 0.6073], ["O", 0.4145, 0.7583, 0.6626], ["Zr", 0.525, 0.1088, 0.6285], ["O", 0.7222, 0.4756, 0.7029], ["O", 0.7954, 0.3055, 0.8793], ["O", 0.7325, 0.7598, 0.9079], ["O", 0.336, 0.4587, 0.8701], ["O", 0.1437, 0.8171, 0.5291], ["Zr", 0.0613, 0.6875, 0.722], ["Zr", 0.8577, 0.871, 0.9022], ["O", 0.0827, 0.548, 0.591], ["O", 0.4679, 0.9251, 0.8785], ["O", 0.5055, 0.4184, 0.6615], ["O", 0.6551, 0.9071, 0.8152], ["O", 0.1255, 0.1937, 0.4927], ["O", 0.3875, 0.1642, 0.6639], ["Zr", 0.7522, 0.0542, 0.8058], ["Zr", 0.7271, 0.2003, 0.5483], ["O", 0.3779, 0.2322, 0.5826], ["O", 0.7716, 0.5046, 0.9348], ["Zr", 0.2149, 0.737, 0.8254], ["O", 0.7646, 0.734, 0.7638], ["Zr", 0.462, 0.4859, 0.8261], ["O", 0.5593, 0.6547, 0.7416], ["Zr", 0.9042, 0.8446, 0.7796], ["Zr", 0.1886, 0.6657, 0.5628], ["Zr", 0.6094, 0.7498, 0.7938], ["O", 0.5233, 0.5022, 0.5809], ["Zr", 0.448, 0.5846, 0.6345], ["O", 0.5098, 0.9878, 0.6891], ["Zr", 0.1094, 0.1358, 0.9127], ["O", 0.7506, 0.0408, 0.5629], ["O", 0.9591, 0.7836, 0.9416], ["O", 0.506, 0.2694, 0.7326], ["Zr", 0.5702, 0.2451, 0.7923], ["O", 0.9658, 0.4278, 0.8396], ["O", 0.399, 0.8864, 0.9663], ["O", 0.2392, 0.526, 0.9363], ["O", 0.655, 0.9858, 0.6332]]}, "definitions": "The barrier for holes is the channel's valence edge less the insulator's, and that for electrons is the insulator's conduction edge less the channel's. By our own rule, the glass's valence edge passes over one filled level for every 20 anions, which in oxides usually puts it 0.2 to 0.7 eV under the highest, and with nitrogen can put it further. Its conduction edge passes over up to as many empty levels that are spread over fewer than ten atoms.", "run_times": ["r²SCAN and HSE06 on the channel's crystal in our DFT code (8 atoms): 28 s on 16 vCPUs (AMD EPYC).", "melt, quench and vibrations of the glass with PET-MAD, 6 runs (99 atoms): 888 to 1,535 s each on 4 vCPUs (AMD EPYC, Intel Xeon).", "r²SCAN relaxation of the glass in our DFT code, 6 runs (99 atoms): 70 to 394 s each on 16 vCPUs (AMD EPYC, Intel Xeon).", "levels of the glass in our DFT code, once with HSE06 and twice with dielectric-dependent PBE0, 6 runs (99 atoms): 195 to 486 s each on 16 vCPUs (AMD EPYC, Intel Xeon).", "melt and quench of the insulator on the channel with PET-MAD, 10 runs (238 atoms): 1,164 to 1,743 s each on 16 vCPUs (AMD EPYC).", "r²SCAN relaxation of the stack in our DFT code, 10 runs (238 atoms): 223 to 431 s each on 16 vCPUs (AMD EPYC, Intel Xeon)."]}